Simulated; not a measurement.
{"formula": "AuNb4Te8", "space_group": "R-3m", "property": "electric field gradients and quadrupole couplings", "method": {"name": "r²SCAN+rVV10", "program": "dft", "known_error": "These runs use the DFT code's usual PAW data, as the ground state did."}, "notes": ["The gradients are for atoms at rest. Vzz is the tensor's principal value of largest size. A coupling is the size of eQVzz/h, for the isotope's tabulated quadrupole moment Q (Stone, IAEA, INDC(NDS)-0833, 2021). A site's number counts its element's sites in the structure's order.", "Spin–orbit coupling is left out, which can move the gradients at and beside Au and Te. In our tests it moved some heavy elements' by next to nothing, and Bi's in Bi₂Se₃ by over half.", "The gradients are those of the magnetic state, whose order, uneven filling of the orbitals or slight distortion can give a site a gradient or an asymmetry that the structure's symmetry forbids. Where it makes a site's atoms differ, the largest is given. An NQR line leaves out the hyperfine field of that order, which would split it."], "caution": "Some of these results are doubtful; see the notes after them.", "structure": {"cell": {"a": 7.347, "c": 23.03}, "sites": [["Au", "3a", 0, 0, 0], ["Nb", "3b", 0, 0, 0.5], ["Nb", "9d", 0.5, 0, 0.5], ["Te", "6c", 0, 0, 0.247], ["Te", "18h", 0.1657, 0.8343, 0.0871]], "relaxed_in": "r²SCAN+rVV10", "starting_structure": "a calculated one from the Alexandria database"}, "values": {"sites": {"Au": {"Vzz_1e21_V_per_m2": -1.6, "asymmetry": 0.0, "Vzz_axis": "along c", "isotope": "197Au", "quadrupole_coupling_size_MHz": 21.2, "highest_NQR_line_MHz": 10.6}, "Nb1": {"Vzz_1e21_V_per_m2": -5.0, "asymmetry": 0.0, "isotope": "93Nb", "quadrupole_coupling_size_MHz": 38.7, "highest_NQR_line_MHz": 6.44}, "Nb2": {"Vzz_1e21_V_per_m2": -8.66, "asymmetry": 0.21, "isotope": "93Nb", "quadrupole_coupling_size_MHz": 67.0, "highest_NQR_line_MHz": 11.1}, "Te1": {"Vzz_1e21_V_per_m2": -14.9, "asymmetry": 0.0}, "Te2": {"Vzz_1e21_V_per_m2": -12.1, "asymmetry": 0.81}}}, "ground_state": {"method": "r²SCAN+rVV10", "program": "dft", "energy_above_hull_meV_per_atom": 128, "magnetic_order": "ferromagnetic", "kind_of_order_is_decided_in_this_method": false}, "notes_on_the_results": {"notes": ["By Löwdin's projections in the DFT code, Au's d orbitals hold 9.77 electrons, and dxy + dx²−y² − (dxz + dyz)/2 − dz² is +0.03, with z along the axis of Vzz. These counts move charge from anions to cations, so they compare only between sites with like neighbours, and to about 0.03 electron. A positive imbalance makes Vzz more positive, but uneven p orbitals, which aren't counted, often outweigh it.", "The gradient at Au is less sure than the known error says. Those of linear gold(I) were 11 to 38% too small, and those of square-planar gold(III) up to 1.9 mm/s off, most of all where the measured one is near zero.", "At Nb1, Nb2, Te1 and Te2, a coarser mesh of k-points may change the gradient by up to a quarter, or by 0.04 × 10²¹ V/m² where it is small.", "Where the asymmetry is near 1, Vzz's sign and axis say little.", "The remaining notes are on the crystal's structure and ground state.", "The magnetic order is undecided, since the lowest states are too close to rank with confidence. DFT often gives a metal weak moments that the real one lacks, so this one's may not be real."]}, "run_times": {"this_property": ["r²SCAN+rVV10 single point with electric field gradients (13 atoms, 675 k-points, spin-polarised): 2.1 min on 16 vCPUs (Intel Xeon).", "r²SCAN+rVV10 single point with electric field gradients on a coarser k-mesh as a check (13 atoms, 245 k-points, spin-polarised): 80 s on 4 vCPUs (Intel Xeon).", "r²SCAN+rVV10 single point (13 atoms, 400 k-points, spin-polarised): 92 s on 16 vCPUs (Intel Xeon).", "Together these used 63 vCPU-minutes."]}}